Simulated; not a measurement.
{"formula": "Ta2Nb2C3", "space_group": "C2/m", "property": "relaxed structure and formation energy", "method": {"name": "r²SCAN", "program": "dft", "known_error": "On alloys and other crystals with few anions or none in our tests, it missed measured formation enthalpies by 0.05 eV per atom and volumes by 1.5% on average. Its competing phases and elements may have used one too. Put on one zero, their energies agreed within 0.13 meV per atom in nine of ten, but about one magnetic run in fifty ended in another state."}, "notes": ["A learned potential took the relaxation's first steps, and DFT finished it. No distortion of lower symmetry was looked for, except any that an order of spins or orbitals brings, so the crystal may be unstable against one.", "The values with spin–orbit coupling rest on a further run, with no atom moved. All the others leave it out.", "The hull is built from a list of measured and predicted phases of these elements, in the same method. Most of those were relaxed by a learned potential and then loosely by DFT, which in a few left the potential's cell as it was.", "In our tests the cohesive energies of 22 transition metals missed by 0.4 eV per atom on average, and a compound carries its elements' errors in proportion.", "The states at the Fermi level are averaged over about 0.1 eV.", "A label such as C1 counts that element's sites, in the structure's order.", "The formation energy is relative to bcc Ta, bcc Nb and graphite.", "Our list of phases has no other structure of this formula, so none was compared."], "structure": {"cell": {"a": 10.385, "b": 3.136, "c": 5.44, "beta": 100.01}, "sites": [["Ta", "4i", 0.3739, 0, 0.1174], ["Nb", "4i", 0.1302, 0, 0.372], ["C", "2a", 0, 0, 0], ["C", "4i", 0.2521, 0, 0.7546]], "relaxed_in": "r²SCAN", "before_relaxation": {"source": "a calculated one from the Alexandria database", "space_group": "C2/m", "cell": {"a": 10.436, "b": 3.154, "c": 5.467, "beta": 100.06}, "sites": [["Ta", "4i", 0.3742, 0, 0.1167], ["Nb", "4i", 0.1308, 0, 0.3719], ["C", "2a", 0, 0, 0], ["C", "4i", 0.2515, 0, 0.7549]]}}, "values": {"formation_energy_eV_per_atom": -0.696, "energy_above_hull_meV_per_atom": 8, "cohesive_energy_eV_per_atom": 8.07, "band_gap_eV": 0.0, "states_at_fermi_level_per_eV_per_atom": 0.36, "unenhanced_sommerfeld_coefficient_mJ_per_K2_per_mol_of_atoms": 0.85, "density_g_per_cm3": 11.11, "volume_Å3_per_atom": 12.46, "magnetic_order": "none", "formation_energy_with_spin_orbit_eV_per_atom": -0.695, "band_gap_with_spin_orbit_eV": 0.0, "states_at_fermi_level_with_spin_orbit_per_eV_per_atom": 0.36, "dimensions_of_bonding": 3, "is_polar": false, "nearest_neighbours_Å": {"Ta–C": 2.15, "Nb–C": 2.17}, "neighbours": {"Ta": "5 C (1 at 2.15, 2 at 2.21 and 2 at 2.23 Å), 7 Nb at 3.08 to 3.20 Å and 5 Ta (2 at 3.09, 1 at 3.11 and 2 at 3.14 Å)", "Nb": "4 C (2 at 2.17, 1 at 2.23 and 1 at 2.24 Å), 5 Nb (2 at 3.06, 2 at 3.14 and 1 at 3.25 Å) and 7 Ta at 3.08 to 3.20 Å", "C1": "4 Ta at 2.21 Å and 2 Nb at 2.23 Å", "C2": "3 Ta (1 at 2.15 and 2 at 2.23 Å) and 3 Nb (2 at 2.17 and 1 at 2.24 Å)"}, "lowest_mixture_of_other_formulas": [{"formula": "Nb6C5", "space_group": "C2/m", "share_of_atoms": 0.524, "formation_energy_eV_per_atom": -0.699, "structure_is_from": "the Materials Project"}, {"formula": "Ta4C3", "space_group": "R-3m", "share_of_atoms": 0.333, "formation_energy_eV_per_atom": -0.715, "structure_is_from": "our own calculations"}, {"formula": "Ta2C", "space_group": "P-3m1", "share_of_atoms": 0.143, "formation_energy_eV_per_atom": -0.698, "structure_is_from": "the Materials Project"}], "energy_above_that_mixture_meV_per_atom": 8}, "notes_on_the_results": {"notes": ["The relaxed crystal is itself among the listed phases, one from Alexandria.", "No lower state came from starting with parallel or opposed spins."]}, "run_times": {"relaxation_and_ground_state": ["The learned potential PET-MAD, first guess at the structure, which DFT may not use (7 atoms): 11 s on 4 vCPUs (AMD EPYC).", "r²SCAN single point, 8 runs (7 atoms): from 8 s (432 k-points, light settings) to 18 s (432 k-points, spin-polarised, light settings) on 4 vCPUs (AMD EPYC), summing to 97 s.", "r²SCAN single point, 4 runs (14 atoms, 216 k-points, spin-polarised, light settings): 8 to 18 s each on 16 vCPUs (AMD EPYC), summing to 48 s.", "r²SCAN relaxation, 2 runs (7 atoms, 5 steps): 8 s (432 k-points) and 11 s (1,024 k-points) on 16 vCPUs (AMD EPYC).", "r²SCAN single point with band energies (7 atoms, 600 k-points, bands at 732 k-points): 9 s on 16 vCPUs (AMD EPYC).", "r²SCAN single point with density of states (7 atoms, 225 k-points, 1,800-point k-mesh for the density of states): 9 s on 16 vCPUs (AMD EPYC).", "r²SCAN+SOC single point with density of states (7 atoms, 225 k-points, 1,800-point k-mesh for the density of states): 18 s on 16 vCPUs (AMD EPYC).", "Together these used 35 vCPU-minutes."]}}